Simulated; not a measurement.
{"subject": "A step of wet etching: the Si–N bond of Si(NH₂)₃–N(SiH₃)₂, attacked in water by HF with HCl, with 3 further water molecules", "context": "The cluster is a free molecule that stands for one site of silicon nitride, with no lattice to hold it. The etchant is met in HF–HCl cleans. Clusters and etchants are crossed systematically, so this needn't be a workable etch, and one step's rate isn't a film's etch rate.", "cluster_smiles": "N[Si:1](N)(N)[N:2]([SiH3])[SiH3]", "etchant_smiles": "[FH:3].Cl", "numbered_atoms": "1 is the centre, 2 leaves it, and 3 or an atom like it attacks. Protons on N, O, S and halogens are free to move, so the names are of the starting forms.", "total_charge": 0, "method": {"search": "A learned potential (OrbMol-v2), with a correction for the solvent that we fitted to DFT, searched at random for the complexes, intermediates and saddles, with protons passing directly or by way of the other molecules. It kept only paths on which the named etchant breaks the named bond, though a water may bind the centre too, and which leave the cluster's other bonds whole. So an attack by another of the molecules, on another bond or on a capping group may be faster. Most of that search ran on a quicker network that we taught to copy the potential, which then refined the lowest. All structures are closed shells, so no path by way of radicals, or of the solid's own electrons and holes, was searched.", "structures_and_vibrations": "B3LYP-D4 in PySCF, in a C-PCM continuum of water with SMD's radii (but at least 2 Å for metals), then converged the lowest candidates, followed each saddle downhill to both its ends by relaxations in short steps, and gave the vibrations, by differences of its forces. Its basis is def2-SVP on H to F, and def2-TZVP on heavier atoms without the main groups' f functions, with diffuse functions on N, chalcogens and halogens. Every structure, vibration and energy here is from DFT or beyond. ", "energies": "Final energies are single points by PySCF, in the def2-TZVPD basis with density fitting, in SMD's continuum of water at 25 °C, with SMD18's radii for Br and I and at least 2 Å for each metal. Elements past Kr have def2's scalar-relativistic core potentials, and there is no other relativity, no spin–orbit coupling and no counterpoise correction. The second continuum is C-PCM, with 1.2 times the van der Waals radii (1.32 Å for H, and at least 2.4 Å for metals) and no surface tensions. The values in a vacuum are on the same structures. There most ions with two or more negative charges don't bind their last electrons, which only the basis holds in. CCSD(T) is a composite estimate of its basis limit in a vacuum, with ωB97M-V's solvation energy added: Hartree–Fock in quadruple zeta, MP2's correlation extrapolated from triple and quadruple zeta (both by PySCF), and Psi4's DLPNO-CCSD(T) less its local MP2 in triple zeta, with its normal cut-offs, but for a tight one on pairs and looser ones on triples. The bases are jun-cc-pV(n+d)Z for H, B to F and Al to Cl, cc-pwCVnZ for the d block, and aug-cc-pwCVnZ less its highest diffuse shell for the heavier p block, with core potentials from Cu on. The d block's outer cores and the heavier p block's d shells are correlated, and other cores are frozen. On 14 small reactions of ours, the local approximation was 0.014 eV (0.6% of their mean size) from canonical CCSD(T) on average, and at most 0.04 eV (3%), and bound every complex a little too weakly.", "charges_and_bond_orders": "Charges, Wiberg's bond orders (both in intrinsic atomic orbitals) and frontier levels are ωB97M-V's in SMD. Atoms are numbered by their lines in that point's own structure, and angles are in degrees.", "free_energies": "A free energy adds to each method's energy the zero-point and thermal terms of a rigid rotor and harmonic oscillator, with Grimme's free-rotor entropy for soft modes, at 1 mol/L. Each state is the lowest arrangement that was found for it, with no symmetry number or entropy of conformers, so values are for one bond. Changes of conformer and of hydrogen bonds, the moves of protons away from an intermediate's centre or within the reactants' and products' complexes, and a metal's uptake of water are all taken to be fast.", "barriers_and_rates": "The barrier is the largest rise in free energy along the path, from the separate reactants, their complex, or any intermediate that is reached before that rise's top. B3LYP-D4, with estimated thermal terms, judges which minima off the path are so reached. But where such a minimum seemed deep enough to raise the barrier, and its way in lay within about 30 kJ/mol of that top, ωB97M-V at 25 °C settles it for all methods. Every method's barrier is along the path that is lowest by ωB97M-V, which needn't be its own lowest. Rates are Eyring's, with no tunnelling or recrossing. The continuum is that of pure water at 25 °C at every temperature, which is a rough stand-in for a hot or concentrated bath, and its own entropy is counted in the energy. Bringing molecules together costs a gas's entropy here, so a barrier from the separate reactants probably grows too fast with temperature, by roughly 15 kJ/mol in 100 K, and these rates give no reliable activation energy."}, "known_errors": "These calculations missed their check against measurements, in every method. On 31 measured rates of molecules in water, ωB97M-V's barriers are 13 kJ/mol (17%) off on average, which is over a hundredfold in rate. It orders 49 of 53 clearly different pairs of molecules' rates rightly, but its differences are about as far off as the measured ones are large. Against 19 etch rates of Si, Ge and their compounds, each taken as one site's barrier, it's 27 kJ/mol (30%) off, and orders only 16 of 21 clear pairs rightly, so it doesn't predict selectivities. Its 22 activation energies are 30 kJ/mol (51%) too low on average. No molecule tested an oxidation, fluoride's attack on Si, or any bond of Si or Ge but Si–O, and nothing tested HfO₂, ZrO₂, a low-k film or any III–V compound but AlN. For Si–N bonds, ωB97M-V's barriers are 38 kJ/mol (40%) too low on average against six etch rates of silicon nitride, and they wrongly make it faster than silica in dilute HF. In our own tests, three new searches in place of the one, with an earlier and less thorough way of following them up, moved 102 barriers by 4 kJ/mol (6%) on average, 13 of them by over 10, and by at most 26. Converging and vibrating the structures again in a triple-zeta basis on every atom moved 21 smaller cases' barriers by 1.2 kJ/mol (1.4%) on average, and by at most 4. The forces leave out the grid's response. Adding it, on a finer grid, moved 34 structures' free energies by 0.3 kJ/mol on average (0.4% of a typical barrier), and by at most 3.", "separate_reactants": {"about": "The zero of every level is the cluster alone at 1 mol/L, and the etchant together with its waters at 1 mol/L, each in the continuum. That leaves out the coming together of Cl⁻, H₃O⁺ and HF from a dilute bath, whose free energy is +45 kJ/mol by ωB97M-V at 1 mol/L, from three waters round each.", "cluster": {"centre": "Si2", "centre's_charge": 1.73, "centre's_neighbours": [{"atoms": "Si2–N5", "group": "N(Si)(Si), which leaves", "length_ang": 1.753, "bond_order": 0.69, "charge": -1.33, "hydrogen_bonds_accepted": 0}, {"atoms": "Si2–N1", "group": "NH₂", "length_ang": 1.714, "bond_order": 0.82, "charge": -1.05, "hydrogen_bonds_accepted": 0, "angle_from_the_leaving_atom": 118}, {"atoms": "Si2–N3", "group": "NH₂", "length_ang": 1.719, "bond_order": 0.8, "charge": -1.04, "hydrogen_bonds_accepted": 0, "angle_from_the_leaving_atom": 104}, {"atoms": "Si2–N4", "group": "NH₂", "length_ang": 1.718, "bond_order": 0.8, "charge": -1.04, "hydrogen_bonds_accepted": 0, "angle_from_the_leaving_atom": 104}], "highest_filled_eV": -9.353, "lowest_empty_eV": 0.843}, "etchant_with_its_waters": {"molecules": "Cl⁻ + HF + H₃O⁺ + 2 H₂O", "highest_filled_eV": -9.801, "imaginary_modes_counted_as_real_per_cm": ["38i"]}}, "mechanism": "associative: the centre takes a new group, and the bond breaks afterwards", "lowest_path_found": [{"point": "the reactants' complex", "molecules": "Si₃H₁₃N₄⁺ + HF + Cl⁻ + 3 H₂O", "free_energy_at_25_C_kJ_per_mol": {"ωB97M-V": -32.4, "PBE0-D3(BJ)": -37.6, "r²SCAN-D4": -33.3, "LC-ωPBE-D3(BJ)": -33.5, "ωB97M-V in C-PCM": -35.3}, "energy_without_thermal_terms_by_ωB97M-V_kJ_per_mol": -101.5, "centre": "Si2", "centre's_charge": 1.76, "centre's_neighbours": [{"atoms": "Si2–N5", "group": "N(Si)(Si), which leaves", "length_ang": 1.715, "bond_order": 0.79, "charge": -1.33, "hydrogen_bonds_accepted": 0}, {"atoms": "Si2–N1", "group": "NH₂", "length_ang": 1.716, "bond_order": 0.8, "charge": -1.01, "hydrogen_bonds_accepted": 1, "angle_from_the_leaving_atom": 114}, {"atoms": "Si2–N3", "group": "NH₃", "length_ang": 1.829, "bond_order": 0.57, "charge": -0.8, "hydrogen_bonds_accepted": 0, "angle_from_the_leaving_atom": 108}, {"atoms": "Si2–N4", "group": "NH₂", "length_ang": 1.686, "bond_order": 0.89, "charge": -1.04, "hydrogen_bonds_accepted": 0, "angle_from_the_leaving_atom": 110}]}, {"point": "saddle 1", "what": "Between the two ends of its descents, Si2–O12 forms.", "unstable_mode_per_cm": "47i", "that_mode_mostly_changes": ["Si2–O12"], "free_energy_at_25_C_kJ_per_mol": {"ωB97M-V": -17.2, "PBE0-D3(BJ)": -13.6, "r²SCAN-D4": -12.2, "LC-ωPBE-D3(BJ)": -19.8, "ωB97M-V in C-PCM": -21.0}, "energy_without_thermal_terms_by_ωB97M-V_kJ_per_mol": -95.6, "centre": "Si2", "centre's_charge": 1.75, "centre's_neighbours": [{"atoms": "Si2–N5", "group": "N(Si)(Si), which leaves", "length_ang": 1.695, "bond_order": 0.83, "charge": -1.32, "hydrogen_bonds_accepted": 0}, {"atoms": "Si2–N1", "group": "NH₃", "length_ang": 1.836, "bond_order": 0.58, "charge": -0.8, "hydrogen_bonds_accepted": 0, "angle_from_the_leaving_atom": 108}, {"atoms": "Si2–N3", "group": "NH₂", "length_ang": 1.675, "bond_order": 0.92, "charge": -1.01, "hydrogen_bonds_accepted": 0, "angle_from_the_leaving_atom": 117}, {"atoms": "Si2–N4", "group": "NH₃", "length_ang": 1.806, "bond_order": 0.62, "charge": -0.81, "hydrogen_bonds_accepted": 0, "angle_from_the_leaving_atom": 112}, {"atoms": "Si2–O12", "group": "OH₂", "length_ang": 2.668, "bond_order": 0.1, "charge": -0.79, "hydrogen_bonds_accepted": 0, "angle_from_the_leaving_atom": 85}]}, {"point": "intermediate 1", "what": "an adduct", "molecules": "Si₃H₁₆N₄O²⁺ + F⁻ + Cl⁻ + 2 H₂O", "free_energy_at_25_C_kJ_per_mol": {"ωB97M-V": -33.4, "PBE0-D3(BJ)": -31.7, "r²SCAN-D4": -33.5, "LC-ωPBE-D3(BJ)": -39.7, "ωB97M-V in C-PCM": -36.7}, "energy_without_thermal_terms_by_ωB97M-V_kJ_per_mol": -122.1, "centre": "Si2", "centre's_charge": 1.72, "centre's_neighbours": [{"atoms": "Si2–N5", "group": "N(Si)(Si), which leaves", "length_ang": 1.728, "bond_order": 0.74, "charge": -1.33, "hydrogen_bonds_accepted": 0}, {"atoms": "Si2–N1", "group": "NH₃", "length_ang": 1.949, "bond_order": 0.47, "charge": -0.77, "hydrogen_bonds_accepted": 0, "angle_from_the_leaving_atom": 97}, {"atoms": "Si2–N3", "group": "NH₂", "length_ang": 1.694, "bond_order": 0.9, "charge": -1.0, "hydrogen_bonds_accepted": 0, "angle_from_the_leaving_atom": 121}, {"atoms": "Si2–N4", "group": "NH₃", "length_ang": 1.853, "bond_order": 0.58, "charge": -0.79, "hydrogen_bonds_accepted": 0, "angle_from_the_leaving_atom": 113}, {"atoms": "Si2–O12", "group": "OH₂", "length_ang": 1.895, "bond_order": 0.41, "charge": -0.71, "hydrogen_bonds_accepted": 0, "angle_from_the_leaving_atom": 94}]}, {"point": "saddle 2", "what": "Between the two ends of its descents, H29 moves from O11 to F8 and H30 moves from O12 to O11.", "unstable_mode_per_cm": "511i", "that_mode_mostly_changes": ["O12–H30", "O11–H30"], "free_energy_at_25_C_kJ_per_mol": {"ωB97M-V": -32.6, "PBE0-D3(BJ)": -33.7, "r²SCAN-D4": -38.3, "LC-ωPBE-D3(BJ)": -40.3, "ωB97M-V in C-PCM": -35.8}, "energy_without_thermal_terms_by_ωB97M-V_kJ_per_mol": -113.1, "centre": "Si2", "centre's_charge": 1.71, "centre's_neighbours": [{"atoms": "Si2–N5", "group": "N(Si)(Si), which leaves", "length_ang": 1.741, "bond_order": 0.72, "charge": -1.33, "hydrogen_bonds_accepted": 0}, {"atoms": "Si2–N1", "group": "NH₃", "length_ang": 1.992, "bond_order": 0.43, "charge": -0.77, "hydrogen_bonds_accepted": 0, "angle_from_the_leaving_atom": 94}, {"atoms": "Si2–N3", "group": "NH₂", "length_ang": 1.702, "bond_order": 0.89, "charge": -1.01, "hydrogen_bonds_accepted": 0, "angle_from_the_leaving_atom": 121}, {"atoms": "Si2–N4", "group": "NH₃", "length_ang": 1.877, "bond_order": 0.55, "charge": -0.78, "hydrogen_bonds_accepted": 0, "angle_from_the_leaving_atom": 112}, {"atoms": "Si2–O12", "group": "OH", "length_ang": 1.79, "bond_order": 0.52, "charge": -0.81, "hydrogen_bonds_accepted": 1, "angle_from_the_leaving_atom": 98}], "other_changing_bonds": [{"atoms": "F8–H29", "length_ang": 1.365, "bond_order": 0.24}, {"atoms": "O11–H29", "length_ang": 1.061, "bond_order": 0.59}, {"atoms": "O11–H30", "length_ang": 1.154, "bond_order": 0.48}, {"atoms": "O12–H30", "length_ang": 1.278, "bond_order": 0.36}]}, {"point": "intermediate 2", "what": "an adduct", "molecules": "Si₃H₁₅N₄O⁺ + HF + Cl⁻ + 2 H₂O", "free_energy_at_25_C_kJ_per_mol": {"ωB97M-V": -89.8, "PBE0-D3(BJ)": -89.9, "r²SCAN-D4": -90.5, "LC-ωPBE-D3(BJ)": -93.7, "ωB97M-V in C-PCM": -93.0}, "energy_without_thermal_terms_by_ωB97M-V_kJ_per_mol": -177.0, "centre": "Si2", "centre's_charge": 1.74, "centre's_neighbours": [{"atoms": "Si2–N5", "group": "N(Si)(Si), which leaves", "length_ang": 1.756, "bond_order": 0.68, "charge": -1.34, "hydrogen_bonds_accepted": 0}, {"atoms": "Si2–N1", "group": "NH₃", "length_ang": 1.987, "bond_order": 0.42, "charge": -0.76, "hydrogen_bonds_accepted": 0, "angle_from_the_leaving_atom": 92}, {"atoms": "Si2–N3", "group": "NH₂", "length_ang": 1.731, "bond_order": 0.8, "charge": -1.0, "hydrogen_bonds_accepted": 1, "angle_from_the_leaving_atom": 120}, {"atoms": "Si2–N4", "group": "NH₃", "length_ang": 1.979, "bond_order": 0.44, "charge": -0.76, "hydrogen_bonds_accepted": 0, "angle_from_the_leaving_atom": 92}, {"atoms": "Si2–O12", "group": "OH", "length_ang": 1.647, "bond_order": 0.77, "charge": -0.92, "hydrogen_bonds_accepted": 0, "angle_from_the_leaving_atom": 114}]}, {"point": "saddle 3", "what": "Between the two ends of its descents, H15 moves from F8 to N3.", "unstable_mode_per_cm": "337i", "that_mode_mostly_changes": ["N3–H15", "F8–H15"], "free_energy_at_25_C_kJ_per_mol": {"ωB97M-V": -78.2, "PBE0-D3(BJ)": -80.1, "r²SCAN-D4": -82.1, "LC-ωPBE-D3(BJ)": -84.1, "ωB97M-V in C-PCM": -79.2}, "energy_without_thermal_terms_by_ωB97M-V_kJ_per_mol": -153.8, "note": "By ωB97M-V, with the thermal terms, it lies under a neighbouring minimum, and so is no barrier from that side.", "centre": "Si2", "centre's_charge": 1.76, "centre's_neighbours": [{"atoms": "Si2–N5", "group": "N(Si)(Si), which leaves", "length_ang": 1.74, "bond_order": 0.73, "charge": -1.33, "hydrogen_bonds_accepted": 0}, {"atoms": "Si2–N1", "group": "NH₃", "length_ang": 1.994, "bond_order": 0.42, "charge": -0.76, "hydrogen_bonds_accepted": 0, "angle_from_the_leaving_atom": 92}, {"atoms": "Si2–N3", "group": "NH₂", "length_ang": 1.779, "bond_order": 0.7, "charge": -0.9, "hydrogen_bonds_accepted": 1, "angle_from_the_leaving_atom": 124}, {"atoms": "Si2–N4", "group": "NH₃", "length_ang": 1.972, "bond_order": 0.45, "charge": -0.76, "hydrogen_bonds_accepted": 0, "angle_from_the_leaving_atom": 92}, {"atoms": "Si2–O12", "group": "OH", "length_ang": 1.645, "bond_order": 0.77, "charge": -0.92, "hydrogen_bonds_accepted": 0, "angle_from_the_leaving_atom": 116}], "other_changing_bonds": [{"atoms": "N3–H15", "length_ang": 1.311, "bond_order": 0.41}, {"atoms": "F8–H15", "length_ang": 1.135, "bond_order": 0.42}], "other_imaginary_modes_counted_as_real_per_cm": ["12i"]}, {"point": "intermediate 3", "what": "an adduct", "molecules": "Si₃H₁₆N₄O²⁺ + F⁻ + Cl⁻ + 2 H₂O", "free_energy_at_25_C_kJ_per_mol": {"ωB97M-V": -72.7, "PBE0-D3(BJ)": -74.8, "r²SCAN-D4": -75.1, "LC-ωPBE-D3(BJ)": -81.2, "ωB97M-V in C-PCM": -76.4}, "energy_without_thermal_terms_by_ωB97M-V_kJ_per_mol": -165.8, "centre": "Si2", "centre's_charge": 1.76, "centre's_neighbours": [{"atoms": "Si2–N5", "group": "N(Si)(Si), which leaves", "length_ang": 1.733, "bond_order": 0.73, "charge": -1.34, "hydrogen_bonds_accepted": 0}, {"atoms": "Si2–N1", "group": "NH₃", "length_ang": 1.981, "bond_order": 0.44, "charge": -0.76, "hydrogen_bonds_accepted": 0, "angle_from_the_leaving_atom": 93}, {"atoms": "Si2–N3", "group": "NH₃", "length_ang": 1.936, "bond_order": 0.49, "charge": -0.78, "hydrogen_bonds_accepted": 0, "angle_from_the_leaving_atom": 95}, {"atoms": "Si2–N4", "group": "NH₃", "length_ang": 1.845, "bond_order": 0.59, "charge": -0.79, "hydrogen_bonds_accepted": 0, "angle_from_the_leaving_atom": 117}, {"atoms": "Si2–O11", "group": "OH", "length_ang": 1.635, "bond_order": 0.82, "charge": -0.91, "hydrogen_bonds_accepted": 0, "angle_from_the_leaving_atom": 119}]}, {"point": "saddle 4", "what": "Between the two ends of its descents, Si2–F8 forms.", "unstable_mode_per_cm": "118i", "that_mode_mostly_changes": ["Si2–F8"], "free_energy_at_25_C_kJ_per_mol": {"ωB97M-V": -60.5, "PBE0-D3(BJ)": -54.9, "r²SCAN-D4": -57.6, "LC-ωPBE-D3(BJ)": -65.4, "ωB97M-V in C-PCM": -60.4}, "energy_without_thermal_terms_by_ωB97M-V_kJ_per_mol": -153.8, "centre": "Si2", "centre's_charge": 1.74, "centre's_neighbours": [{"atoms": "Si2–N5", "group": "N(Si)(Si), which leaves", "length_ang": 1.742, "bond_order": 0.72, "charge": -1.34, "hydrogen_bonds_accepted": 0}, {"atoms": "Si2–N1", "group": "NH₃", "length_ang": 1.912, "bond_order": 0.51, "charge": -0.76, "hydrogen_bonds_accepted": 0, "angle_from_the_leaving_atom": 98}, {"atoms": "Si2–N3", "group": "NH₃", "length_ang": 1.882, "bond_order": 0.56, "charge": -0.77, "hydrogen_bonds_accepted": 0, "angle_from_the_leaving_atom": 106}, {"atoms": "Si2–N4", "group": "NH₃", "length_ang": 1.941, "bond_order": 0.49, "charge": -0.76, "hydrogen_bonds_accepted": 0, "angle_from_the_leaving_atom": 98}, {"atoms": "Si2–F8", "group": "F", "length_ang": 2.615, "bond_order": 0.1, "charge": -0.69, "hydrogen_bonds_accepted": 2, "angle_from_the_leaving_atom": 174}, {"atoms": "Si2–O11", "group": "OH", "length_ang": 1.673, "bond_order": 0.72, "charge": -0.89, "hydrogen_bonds_accepted": 0, "angle_from_the_leaving_atom": 106}]}, {"point": "intermediate 4", "what": "an adduct", "molecules": "Si₃H₁₆N₄OF⁺ + Cl⁻ + 2 H₂O", "free_energy_at_25_C_kJ_per_mol": {"ωB97M-V": -161.0, "PBE0-D3(BJ)": -149.0, "r²SCAN-D4": -154.7, "LC-ωPBE-D3(BJ)": -160.6, "ωB97M-V in C-PCM": -169.0}, "energy_without_thermal_terms_by_ωB97M-V_kJ_per_mol": -258.8, "centre": "Si2", "centre's_charge": 1.76, "centre's_neighbours": [{"atoms": "Si2–N5", "group": "N(Si)(Si), which leaves", "length_ang": 1.812, "bond_order": 0.62, "charge": -1.32, "hydrogen_bonds_accepted": 0}, {"atoms": "Si2–N1", "group": "NH₃", "length_ang": 1.982, "bond_order": 0.46, "charge": -0.76, "hydrogen_bonds_accepted": 0, "angle_from_the_leaving_atom": 177}, {"atoms": "Si2–N3", "group": "NH₃", "length_ang": 1.959, "bond_order": 0.46, "charge": -0.76, "hydrogen_bonds_accepted": 0, "angle_from_the_leaving_atom": 93}, {"atoms": "Si2–N4", "group": "NH₃", "length_ang": 1.946, "bond_order": 0.47, "charge": -0.75, "hydrogen_bonds_accepted": 0, "angle_from_the_leaving_atom": 92}, {"atoms": "Si2–F8", "group": "F", "length_ang": 1.712, "bond_order": 0.49, "charge": -0.63, "hydrogen_bonds_accepted": 0, "angle_from_the_leaving_atom": 92}, {"atoms": "Si2–O12", "group": "OH", "length_ang": 1.724, "bond_order": 0.6, "charge": -0.88, "hydrogen_bonds_accepted": 1, "angle_from_the_leaving_atom": 94}]}, {"point": "saddle 5", "what": "Between the two ends of its descents, H13 moves from N1 to O12 and H30 moves from O12 to N5.", "unstable_mode_per_cm": "978i", "that_mode_mostly_changes": ["O12–H13", "N1–H13"], "free_energy_at_25_C_kJ_per_mol": {"ωB97M-V": -79.3, "PBE0-D3(BJ)": -75.2, "r²SCAN-D4": -83.4, "LC-ωPBE-D3(BJ)": -85.4, "ωB97M-V in C-PCM": -77.7}, "energy_without_thermal_terms_by_ωB97M-V_kJ_per_mol": -170.7, "centre": "Si2", "centre's_charge": 1.76, "centre's_neighbours": [{"atoms": "Si2–N5", "group": "NH(Si)(Si), which leaves", "length_ang": 2.007, "bond_order": 0.44, "charge": -1.1, "hydrogen_bonds_accepted": 0}, {"atoms": "Si2–N1", "group": "NH₃", "length_ang": 1.857, "bond_order": 0.59, "charge": -0.88, "hydrogen_bonds_accepted": 0, "angle_from_the_leaving_atom": 88}, {"atoms": "Si2–N3", "group": "NH₃", "length_ang": 1.941, "bond_order": 0.48, "charge": -0.76, "hydrogen_bonds_accepted": 0, "angle_from_the_leaving_atom": 91}, {"atoms": "Si2–N4", "group": "NH₃", "length_ang": 1.949, "bond_order": 0.47, "charge": -0.76, "hydrogen_bonds_accepted": 0, "angle_from_the_leaving_atom": 179}, {"atoms": "Si2–F8", "group": "F", "length_ang": 1.696, "bond_order": 0.51, "charge": -0.62, "hydrogen_bonds_accepted": 0, "angle_from_the_leaving_atom": 90}, {"atoms": "Si2–O11", "group": "OH", "length_ang": 1.718, "bond_order": 0.62, "charge": -0.92, "hydrogen_bonds_accepted": 0, "angle_from_the_leaving_atom": 90}], "other_changing_bonds": [{"atoms": "N1–H13", "length_ang": 1.265, "bond_order": 0.46}, {"atoms": "O12–H13", "length_ang": 1.247, "bond_order": 0.4}]}, {"point": "intermediate 5", "what": "an adduct", "molecules": "Si₃H₁₆N₄OF⁺ + Cl⁻ + 2 H₂O", "free_energy_at_25_C_kJ_per_mol": {"ωB97M-V": -96.7, "PBE0-D3(BJ)": -84.9, "r²SCAN-D4": -89.6, "LC-ωPBE-D3(BJ)": -96.1, "ωB97M-V in C-PCM": -101.6}, "energy_without_thermal_terms_by_ωB97M-V_kJ_per_mol": -191.1, "centre": "Si2", "centre's_charge": 1.75, "centre's_neighbours": [{"atoms": "Si2–N5", "group": "NH(Si)(Si), which leaves", "length_ang": 2.04, "bond_order": 0.41, "charge": -1.09, "hydrogen_bonds_accepted": 0}, {"atoms": "Si2–N1", "group": "NH₃", "length_ang": 1.95, "bond_order": 0.46, "charge": -0.75, "hydrogen_bonds_accepted": 0, "angle_from_the_leaving_atom": 173}, {"atoms": "Si2–N3", "group": "NH₃", "length_ang": 1.961, "bond_order": 0.47, "charge": -0.76, "hydrogen_bonds_accepted": 0, "angle_from_the_leaving_atom": 88}, {"atoms": "Si2–N4", "group": "NH₂", "length_ang": 1.794, "bond_order": 0.67, "charge": -1.0, "hydrogen_bonds_accepted": 1, "angle_from_the_leaving_atom": 94}, {"atoms": "Si2–F8", "group": "F", "length_ang": 1.721, "bond_order": 0.48, "charge": -0.63, "hydrogen_bonds_accepted": 0, "angle_from_the_leaving_atom": 86}, {"atoms": "Si2–O11", "group": "OH", "length_ang": 1.72, "bond_order": 0.62, "charge": -0.92, "hydrogen_bonds_accepted": 0, "angle_from_the_leaving_atom": 91}]}, {"point": "saddle 6", "what": "Between the two ends of its descents, Si2–N5 breaks.", "unstable_mode_per_cm": "97i", "that_mode_mostly_changes": ["Si2–N5"], "free_energy_at_25_C_kJ_per_mol": {"ωB97M-V": -85.6, "PBE0-D3(BJ)": -73.4, "r²SCAN-D4": -79.1, "LC-ωPBE-D3(BJ)": -81.5, "ωB97M-V in C-PCM": -91.0}, "energy_without_thermal_terms_by_ωB97M-V_kJ_per_mol": -176.5, "centre": "Si2", "centre's_charge": 1.79, "centre's_neighbours": [{"atoms": "Si2–N5", "group": "NH(Si)(Si), which leaves", "length_ang": 2.451, "bond_order": 0.21, "charge": -1.14, "hydrogen_bonds_accepted": 0}, {"atoms": "Si2–N1", "group": "NH₃", "length_ang": 1.933, "bond_order": 0.48, "charge": -0.76, "hydrogen_bonds_accepted": 0, "angle_from_the_leaving_atom": 82}, {"atoms": "Si2–N3", "group": "NH₃", "length_ang": 1.924, "bond_order": 0.51, "charge": -0.77, "hydrogen_bonds_accepted": 0, "angle_from_the_leaving_atom": 82}, {"atoms": "Si2–N4", "group": "NH₂", "length_ang": 1.775, "bond_order": 0.7, "charge": -1.0, "hydrogen_bonds_accepted": 1, "angle_from_the_leaving_atom": 175}, {"atoms": "Si2–F8", "group": "F", "length_ang": 1.687, "bond_order": 0.52, "charge": -0.61, "hydrogen_bonds_accepted": 0, "angle_from_the_leaving_atom": 80}, {"atoms": "Si2–O11", "group": "OH", "length_ang": 1.697, "bond_order": 0.66, "charge": -0.91, "hydrogen_bonds_accepted": 0, "angle_from_the_leaving_atom": 84}]}, {"point": "the products' complex", "molecules": "SiH₁₁N₃O₂F⁺ + Si₂H₇N + Cl⁻ + H₂O", "free_energy_at_25_C_kJ_per_mol": {"ωB97M-V": -189.4, "PBE0-D3(BJ)": -176.6, "r²SCAN-D4": -185.8, "LC-ωPBE-D3(BJ)": -186.5, "ωB97M-V in C-PCM": -192.3}, "energy_without_thermal_terms_by_ωB97M-V_kJ_per_mol": -280.6, "centre": "Si2", "centre's_charge": 1.83, "centre's_neighbours": [{"atoms": "Si2–N5", "group": "NH(Si)(Si), which leaves", "length_ang": 4.509, "bond_order": 0, "charge": -1.2, "hydrogen_bonds_accepted": 1}, {"atoms": "Si2–N1", "group": "NH₃", "length_ang": 1.962, "bond_order": 0.44, "charge": -0.75, "hydrogen_bonds_accepted": 0}, {"atoms": "Si2–N3", "group": "NH₃", "length_ang": 1.952, "bond_order": 0.46, "charge": -0.76, "hydrogen_bonds_accepted": 0}, {"atoms": "Si2–N4", "group": "NH₃", "length_ang": 1.925, "bond_order": 0.47, "charge": -0.76, "hydrogen_bonds_accepted": 0}, {"atoms": "Si2–F8", "group": "F", "length_ang": 1.7, "bond_order": 0.51, "charge": -0.64, "hydrogen_bonds_accepted": 0}, {"atoms": "Si2–O11", "group": "OH", "length_ang": 1.726, "bond_order": 0.62, "charge": -0.96, "hydrogen_bonds_accepted": 0}, {"atoms": "Si2–O12", "group": "OH", "length_ang": 1.739, "bond_order": 0.59, "charge": -0.91, "hydrogen_bonds_accepted": 1}], "imaginary_modes_counted_as_real_per_cm": ["10i"]}], "net_reaction": {"about": "That bond's reaction with the neutral reagent, between separate molecules in the continuum with no explicit water, each at 1 mol/L but for water, which is pure. Against eight measured equilibria, ωB97M-V's net reactions are 28 kJ/mol (109%) too favourable for the four in which HF replaces a borate's OH, and 6 (47%) off on average for the rest. Against the NBS tables (Wagman et al., J. Phys. Chem. Ref. Data 11, Suppl. 2, 1982), ωB97M-V in SMD hydrates a lone HF 14 kJ/mol (43%) too weakly, and a water 4 kJ/mol (16%) too strongly, which by itself makes the side with HF too high.", "smiles": "F + N[Si](N)(N)N([SiH3])[SiH3] >> N[Si](N)(N)F + [SiH3]N[SiH3]", "free_energy_at_25_C_kJ_per_mol": {"ωB97M-V": -86.0, "PBE0-D3(BJ)": -80.4, "r²SCAN-D4": -90.2, "LC-ωPBE-D3(BJ)": -79.3, "CCSD(T)": -84.6, "ωB97M-V in C-PCM": -86.5}, "energy_without_thermal_terms_by_ωB97M-V_kJ_per_mol": -65.7}, "other_saddles_or_held_points": {"about": "These are the structures' own B3LYP-D4 energies, with no thermal terms, above the reactants' complex. None is on the paths above.", "list": [{"between": ["intermediate 4", "an adduct"], "is_a_saddle": true, "energy_kJ_per_mol": -31.9, "changing_bonds_ang": ["N–H 1.34", "O–H 1.18", "O–H 1.43", "O–H 1.06"]}, {"between": ["an adduct", "an adduct"], "is_a_saddle": true, "energy_kJ_per_mol": -9.9, "changing_bonds_ang": ["Si–O 2.55"]}, {"between": ["the reactants' complex", "an adduct"], "is_a_saddle": true, "energy_kJ_per_mol": 17.1, "changing_bonds_ang": ["Si–F 2.41"]}]}, "starts_in_the_search": 10479, "series": ["Si–N(SiH₃)₂, with NH₂ or OH on the centre, in which what changes is the number of OH groups on the centre", "Si–N(SiH₃)₂, with NH₂ or F on the centre, in which what changes is the number of F groups on the centre", "Si(NH₂)₃ bound to N, in which what changes is the group that leaves", "Si(NH₂)₃ bound to SiH₃ through a bridge, in which what changes is the bridge", "Si(NH₂)₃–N(SiH₃)₂ with each etchant"], "structures_ang": {"the separate cluster": ["N 1.807 -1.118 0.863", "Si 0.476 -0.040 0.820", "N 1.180 1.517 1.002", "N -0.638 -0.689 1.956", "N -0.447 0.081 -0.665", "Si -1.771 -1.019 -0.920", "Si 0.114 1.170 -1.901", "H 1.645 -2.122 0.871", "H 2.655 -0.896 0.346", "H 0.599 2.352 0.958", "H 1.931 1.647 1.678", "H -1.552 -0.261 2.090", "H -0.289 -1.055 2.839", "H -2.937 -0.713 -0.053", "H -2.219 -0.906 -2.331", "H -1.373 -2.428 -0.673", "H -0.627 0.890 -3.157", "H -0.118 2.595 -1.552", "H 1.563 0.993 -2.170"], "the reactants' complex": ["N 0.948 -0.615 -1.204", "Si -0.424 0.275 -0.685", "N 0.124 0.780 0.985", "N -1.841 -0.614 -0.469", "N -0.742 1.689 -1.602", "Si -2.174 2.651 -1.280", "Si 0.348 2.138 -2.902", "F -1.081 -3.151 1.253", "Cl 3.284 0.833 0.830", "O 1.110 -2.926 0.387", "O 2.351 -1.725 2.444", "O -0.364 -1.181 2.977", "H 0.939 -1.018 -2.142", "H 1.876 -0.235 -0.985", "H -0.076 -3.079 0.842", "H 1.163 0.932 1.014", "H -1.849 -1.464 0.096", "H -2.572 -0.622 -1.177", "H -1.892 4.071 -1.593", "H -2.515 2.513 0.156", "H -3.330 2.201 -2.095", "H -0.215 3.344 -3.553", "H 1.703 2.440 -2.383", "H 0.460 1.052 -3.905", "H -0.781 -1.930 2.496", "H -0.316 1.653 1.301", "H 1.058 -2.149 -0.239", "H 1.651 -2.571 1.151", "H 2.691 -0.914 1.997", "H 1.491 -1.455 2.830", "H -0.090 0.066 1.722", "H -0.935 -0.991 3.736"], "saddle 1": ["N 0.812 1.002 -1.631", "Si 0.409 0.136 -0.064", "N 1.083 -1.364 -0.380", "N -1.377 0.377 -0.189", "N 1.087 1.018 1.215", "Si 2.769 0.674 1.608", "Si 0.256 2.153 2.265", "F -2.219 -1.443 -1.827", "Cl -1.182 3.396 -1.179", "O -0.408 -0.688 -3.537", "O -1.928 -3.113 0.175", "O -0.722 -1.322 1.864", "H 0.353 1.943 -1.650", "H 1.819 1.139 -1.772", "H -2.078 -2.530 -0.619", "H 1.368 -1.637 -1.318", "H -1.862 0.222 0.700", "H -1.792 -0.329 -0.893", "H 3.229 1.779 2.484", "H 3.585 0.639 0.373", "H 2.910 -0.612 2.331", "H 0.719 3.538 2.021", "H 0.561 1.800 3.673", "H -1.201 2.058 2.040", "H 0.443 0.464 -2.456", "H -1.150 -1.027 -2.963", "H 1.004 -2.155 0.251", "H -0.841 -0.236 -4.276", "H -2.807 -3.429 0.430", "H -0.081 -1.737 2.459", "H -1.160 -2.065 1.377", "H -1.598 1.347 -0.513"], "intermediate 1": ["N 0.657 1.140 -1.561", "Si 0.354 -0.008 -0.015", "N 1.168 -1.265 -0.807", "N -1.450 0.384 -0.172", "N 1.161 0.992 1.141", "Si 2.746 0.471 1.665", "Si 0.575 2.509 1.772", "F -2.348 -1.562 -1.706", "Cl -2.132 0.117 3.003", "O -0.876 -0.369 -3.523", "O -1.510 -3.171 0.109", "O -0.175 -1.289 1.277", "H 0.321 2.103 -1.456", "H 1.657 1.214 -1.777", "H -2.260 -3.485 0.635", "H 1.608 -1.180 -1.717", "H -1.921 0.378 0.755", "H -1.911 -0.372 -0.768", "H 3.166 1.411 2.736", "H 3.737 0.531 0.563", "H 2.723 -0.908 2.205", "H -0.713 2.828 1.115", "H 1.541 3.596 1.462", "H 0.402 2.468 3.242", "H 0.185 0.743 -2.400", "H -1.468 0.116 -4.116", "H 1.265 -2.197 -0.417", "H -1.477 -0.863 -2.901", "H -1.907 -2.627 -0.638", "H -0.694 -2.085 0.893", "H -0.748 -0.902 2.010", "H -1.675 1.282 -0.611"], "saddle 2": ["N 0.660 1.144 -1.528", "Si 0.345 -0.054 0.031", "N 1.198 -1.253 -0.823", "N -1.460 0.419 -0.166", "N 1.170 0.990 1.154", "Si 2.757 0.477 1.663", "Si 0.585 2.505 1.774", "F -2.340 -1.710 -1.662", "Cl -2.221 0.137 2.958", "O -0.901 -0.415 -3.494", "O -1.468 -3.072 0.138", "O -0.193 -1.299 1.200", "H 0.325 2.106 -1.413", "H 1.660 1.219 -1.737", "H -2.192 -3.366 0.715", "H 1.666 -1.124 -1.714", "H -1.932 0.426 0.763", "H -1.934 -0.320 -0.738", "H 3.185 1.406 2.741", "H 3.748 0.551 0.560", "H 2.751 -0.908 2.191", "H -0.693 2.838 1.103", "H 1.558 3.592 1.484", "H 0.385 2.473 3.243", "H 0.193 0.759 -2.371", "H -1.523 0.044 -4.078", "H 1.299 -2.199 -0.468", "H -1.468 -0.939 -2.876", "H -1.900 -2.547 -0.677", "H -0.860 -2.268 0.699", "H -0.741 -0.929 1.940", "H -1.661 1.319 -0.614"], "intermediate 2": ["N -0.888 -1.825 -1.185", "Si -0.098 -0.481 0.047", "N -1.696 0.083 0.400", "N 0.621 0.966 1.191", "N 0.635 -1.729 1.040", "Si 2.253 -2.243 0.668", "Si -0.297 -2.395 2.346", "F -0.819 2.325 -3.331", "Cl -0.003 4.150 0.449", "O 1.557 2.542 -1.775", "O -1.982 2.427 -1.218", "O 0.829 -0.006 -1.229", "H -1.427 -1.392 -1.942", "H -1.509 -2.499 -0.726", "H -2.509 -0.491 0.186", "H -1.874 0.620 1.248", "H 0.327 0.864 2.168", "H 0.363 1.931 0.913", "H 2.676 -3.258 1.662", "H 2.335 -2.840 -0.690", "H 3.201 -1.100 0.714", "H 0.500 -3.434 3.037", "H -1.557 -3.004 1.846", "H -0.674 -1.342 3.326", "H -0.151 -2.373 -1.638", "H 1.177 0.918 -1.309", "H -1.933 1.564 -0.727", "H 1.167 3.120 -1.079", "H -1.327 2.342 -2.440", "H -1.437 3.047 -0.668", "H 0.894 2.570 -2.491", "H 1.646 0.942 1.206"], "saddle 3": ["N -0.459 -1.934 -1.476", "Si 0.188 -0.481 -0.272", "N -1.408 0.281 -0.467", "N 0.757 1.044 0.841", "N 0.561 -1.624 0.986", "Si 2.124 -2.404 0.985", "Si -0.564 -2.034 2.253", "F -1.444 1.414 -2.635", "Cl 0.493 4.233 -0.043", "O 1.138 2.276 -2.425", "O -2.021 2.725 1.138", "O 1.391 -0.192 -1.355", "H -0.767 -1.582 -2.389", "H -1.235 -2.488 -1.097", "H -1.440 0.884 -1.631", "H -2.203 -0.363 -0.499", "H 0.235 1.116 1.720", "H 0.695 1.983 0.405", "H 2.115 -3.405 2.080", "H 2.374 -3.090 -0.306", "H 3.219 -1.430 1.218", "H 0.095 -1.965 3.579", "H -1.111 -3.404 2.080", "H -1.683 -1.062 2.206", "H 0.296 -2.598 -1.670", "H 1.480 0.739 -1.693", "H -1.652 1.032 0.199", "H 1.027 2.958 -1.722", "H -2.844 3.105 0.795", "H -1.308 3.289 0.758", "H 0.212 2.053 -2.669", "H 1.739 0.925 1.107"], "intermediate 3": ["N 1.897 -1.182 -0.891", "Si 0.307 -0.180 -0.264", "N -1.201 0.673 0.600", "N 1.225 0.125 1.308", "N 0.458 1.021 -1.503", "Si -0.604 0.914 -2.889", "Si 1.654 2.295 -1.514", "F -2.329 -0.906 2.581", "Cl 0.410 3.062 2.067", "O -2.945 -2.093 0.408", "O -0.525 -1.552 -0.575", "O 0.068 -1.510 3.231", "H 2.071 -2.028 -0.336", "H 1.739 -1.502 -1.852", "H -0.938 1.604 0.972", "H -1.968 0.827 -0.062", "H 2.240 -0.011 1.275", "H 0.855 -0.521 2.063", "H -0.249 -0.226 -3.770", "H -2.011 0.748 -2.449", "H -0.462 2.179 -3.650", "H 2.372 2.291 -2.814", "H 2.627 2.027 -0.430", "H 1.043 3.631 -1.336", "H 0.204 -2.453 3.053", "H -2.785 -1.711 1.325", "H -1.614 0.134 1.396", "H 2.778 -0.657 -0.905", "H -1.456 -1.718 -0.252", "H -0.899 -1.333 3.019", "H -3.026 -3.051 0.531", "H 1.065 1.104 1.662"], "saddle 4": ["N -0.642 -1.315 -1.144", "Si 0.181 0.004 -0.030", "N -1.565 0.522 0.442", "N 0.805 1.034 1.491", "N 0.675 1.113 -1.280", "Si -0.093 2.602 -1.765", "Si 2.156 0.723 -2.125", "F -0.804 -1.498 1.870", "Cl -3.220 0.276 -2.240", "O -1.598 -3.564 0.582", "O 1.438 -1.084 0.155", "O 0.311 -0.512 3.944", "H -0.992 -2.142 -0.627", "H -1.440 -0.934 -1.691", "H -1.665 1.444 0.878", "H -2.231 0.499 -0.366", "H 1.808 1.230 1.389", "H 0.693 0.557 2.408", "H -1.205 2.914 -0.839", "H 0.886 3.718 -1.702", "H -0.607 2.537 -3.154", "H 2.300 1.734 -3.204", "H 2.097 -0.622 -2.748", "H 3.350 0.799 -1.250", "H 1.075 -1.049 4.201", "H -1.278 -2.846 1.198", "H -1.864 -0.181 1.139", "H 0.039 -1.674 -1.820", "H 2.107 -0.946 0.839", "H -0.143 -1.024 3.216", "H -0.935 -4.268 0.644", "H 0.362 1.954 1.589"], "intermediate 4": ["N -1.850 -0.768 -0.847", "Si -0.550 0.228 0.271", "N -1.536 1.826 -0.285", "N 0.243 -1.467 0.808", "N 0.572 1.166 1.341", "Si 0.156 1.423 2.998", "Si 2.020 1.795 0.637", "F -1.687 0.030 1.534", "Cl -1.282 1.234 -3.479", "O -0.349 -3.294 -1.488", "O 1.831 -1.788 -2.198", "O 0.508 0.299 -1.089", "H -1.965 -0.314 -1.767", "H -2.777 -0.833 -0.417", "H -2.489 1.848 0.091", "H -1.070 2.670 0.058", "H 0.025 -2.268 0.196", "H 1.264 -1.387 0.821", "H 1.248 2.181 3.665", "H -1.087 2.220 3.180", "H -0.010 0.156 3.761", "H 2.746 2.565 1.686", "H 1.783 2.747 -0.481", "H 2.968 0.750 0.166", "H -1.547 -1.729 -1.056", "H -0.179 -4.240 -1.365", "H -1.609 1.918 -1.314", "H 0.497 -2.905 -1.819", "H 2.633 -1.981 -1.690", "H 1.423 -1.000 -1.752", "H 0.109 0.638 -1.922", "H -0.040 -1.723 1.757"], "saddle 5": ["N -1.139 -1.012 0.117", "Si 0.331 -0.252 0.959", "N 1.367 -0.745 -0.606", "N 0.778 -1.971 1.759", "N -0.173 1.505 0.130", "Si 1.227 2.626 -0.090", "Si -1.581 2.300 0.943", "F -0.583 0.144 2.332", "Cl 0.480 -3.842 -0.946", "O -0.511 -1.926 -3.407", "O 1.764 0.465 1.581", "O -1.424 0.243 -2.027", "H -1.389 -0.419 -0.971", "H -0.992 -1.995 -0.143", "H 1.093 -0.268 -1.471", "H 2.365 -0.559 -0.472", "H 1.711 -1.961 2.184", "H 0.754 -2.766 1.096", "H 1.588 3.229 1.205", "H 0.732 3.696 -0.992", "H 2.343 1.928 -0.751", "H -1.971 3.431 0.069", "H -2.696 1.343 1.037", "H -1.149 2.822 2.252", "H -2.343 0.492 -2.200", "H -0.241 -2.531 -2.686", "H 1.272 -1.757 -0.821", "H -1.976 -0.994 0.704", "H 1.668 0.828 2.472", "H -0.555 1.266 -0.823", "H -0.867 -1.124 -2.940", "H 0.118 -2.199 2.509"], "intermediate 5": ["N 0.691 -0.936 1.938", "Si 0.234 0.304 0.504", "N 0.975 -0.961 -0.798", "N -1.370 -0.454 0.237", "N 0.017 1.633 -1.029", "Si 1.548 2.339 -1.661", "Si -1.236 2.872 -0.654", "F 1.836 0.913 0.650", "Cl -0.988 -0.287 -3.327", "O -1.899 -3.000 1.088", "O -0.383 1.454 1.625", "O 0.685 -3.613 0.555", "H 0.862 -1.907 1.634", "H 1.521 -0.629 2.452", "H 1.964 -0.790 -0.997", "H 0.913 -1.936 -0.474", "H -1.619 -0.589 -0.746", "H -2.132 0.079 0.656", "H 2.104 3.281 -0.673", "H 1.194 3.086 -2.892", "H 2.484 1.255 -2.012", "H -1.565 3.506 -1.957", "H -2.457 2.253 -0.114", "H -0.659 3.901 0.230", "H 1.047 -4.392 1.002", "H -0.275 -3.570 0.802", "H 0.473 -0.926 -1.704", "H -0.076 -0.978 2.613", "H 0.292 2.016 2.029", "H -0.377 1.079 -1.830", "H -2.098 -2.962 2.036", "H -1.706 -2.042 0.818"], "saddle 6": ["N -1.240 -0.793 0.280", "Si 0.347 0.208 0.747", "N 1.106 -0.538 -0.856", "N 1.098 -1.019 1.787", "N -0.621 1.803 -0.842", "Si 0.630 2.859 -1.515", "Si -2.018 2.601 -0.101", "F 1.563 1.377 0.724", "Cl -1.387 -0.470 -2.980", "O 1.251 -3.455 -0.888", "O -0.604 1.033 1.884", "O -0.138 -3.419 1.464", "H -1.488 -0.783 -0.726", "H -1.133 -1.781 0.543", "H 2.028 -0.141 -1.054", "H 1.235 -1.568 -0.784", "H 0.349 -2.570 1.721", "H 1.095 -0.748 2.770", "H 1.772 2.053 -1.996", "H 1.042 3.841 -0.491", "H 0.072 3.603 -2.676", "H -2.703 3.422 -1.136", "H -2.983 1.594 0.384", "H -1.566 3.512 0.969", "H -0.056 -4.022 2.217", "H 0.784 -3.611 -0.032", "H 0.529 -0.413 -1.706", "H -2.056 -0.451 0.796", "H -0.141 1.753 2.333", "H -0.969 1.200 -1.616", "H 2.135 -3.832 -0.767", "H 2.065 -1.245 1.547"], "the products' complex": ["N 0.710 1.779 -1.800", "Si -0.849 1.702 -0.611", "N -2.383 1.662 0.596", "N -0.814 -0.215 -0.793", "N 1.514 -1.929 0.639", "Si 1.005 -3.481 0.068", "Si 3.030 -1.128 0.415", "F -0.827 3.397 -0.479", "Cl -2.983 -1.486 1.278", "O -0.259 -0.470 2.618", "O -1.904 1.717 -1.977", "O 0.212 1.498 0.751", "H 1.019 2.749 -1.915", "H 1.518 1.260 -1.443", "H -2.699 0.711 0.862", "H -2.172 2.147 1.473", "H -0.953 -0.501 -1.767", "H 0.073 -0.629 -0.476", "H -0.270 -3.394 -0.690", "H 2.061 -4.002 -0.833", "H 0.792 -4.441 1.184", "H 2.969 -0.059 -0.620", "H 4.048 -2.113 -0.025", "H 3.455 -0.491 1.687", "H 0.450 2.332 1.179", "H 0.924 -1.518 1.379", "H -3.193 2.131 0.182", "H 0.511 1.426 -2.741", "H -2.228 2.599 -2.204", "H -1.113 -0.841 2.306", "H -0.092 0.285 2.003", "H -1.550 -0.700 -0.244"]}, "run_times": ["search by a learned potential (OrbMol-v2) plus a model of solvation (32 atoms): 1,071 s on 32 vCPUs (AMD EPYC).", "convergence of saddles, with the descents to their ends, by B3LYP-D4 in C-PCM water, in PySCF, 9 runs (32 atoms): 456 to 1,217 s each on 16 vCPUs (AMD EPYC, Intel Xeon).", "relaxation of the lowest candidates by B3LYP-D4 in C-PCM water, in PySCF, 8 runs (32 atoms): 121 to 738 s each on 16 vCPUs (AMD EPYC, Intel Xeon).", "vibrations by B3LYP-D4 in C-PCM water, in PySCF, 13 runs (32 atoms): 704 to 1,509 s each on 32 vCPUs (AMD EPYC, Intel Xeon).", "search by a learned potential (OrbMol-v2) plus a model of solvation, 3 runs (11 to 19 atoms): 122 to 350 s each on 16 vCPUs (AMD EPYC, Intel Xeon).", "relaxation of the lowest candidates by B3LYP-D4 in C-PCM water, in PySCF (19 atoms): 196 s on 8 vCPUs (AMD EPYC).", "vibrations by B3LYP-D4 in C-PCM water, in PySCF (19 atoms): 234 s on 16 vCPUs (AMD EPYC).", "relaxation of the lowest candidates by B3LYP-D4 in C-PCM water, in PySCF, 4 runs (2 to 13 atoms): 12 to 258 s each on 4 vCPUs (AMD EPYC).", "vibrations by B3LYP-D4 in C-PCM water, in PySCF, 4 runs (2 to 13 atoms): 7 to 166 s each on 4 vCPUs (AMD EPYC).", "search by a learned potential (OrbMol-v2) plus a model of solvation, 2 runs (2 to 10 atoms): 11 to 133 s each on 4 vCPUs (AMD EPYC).", "def2-TZVPD single points in PySCF, in four functionals in SMD water, and in ωB97M-V also in C-PCM and a vacuum, 13 runs (32 atoms): 539 to 979 s each on 8 vCPUs (AMD EPYC, Intel Xeon).", "def2-TZVPD single points in PySCF, in four functionals in SMD water, and in ωB97M-V also in C-PCM and a vacuum, 5 runs (2 to 19 atoms): 11 to 182 s each on 4 vCPUs (AMD EPYC)."]}